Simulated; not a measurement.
{"property": "how strain changes a hop's barrier", "host": "In0.5Ga0.5As ordered in (001) planes", "formula": "InGaAs2", "defect": "an interstitial Be", "symbol": "Be_i", "method": "Plane-wave PAW DFT, in a supercell of 256 sites with one k-point away from Γ, Gaussian smearing of 0.01 eV and no symmetry, at 0 K and without vibrations, dispersion or spin–orbit coupling. The starts are the lowest form and the highest saddle of the lowest path for long-range travel that a search with elastic bands had found in r²SCAN, without strain and with an older build. r²SCAN relaxed the atoms to 0.005 eV/Å without strain, and to 0.01 at each strain of the series. The saddle, to twice those forces, came from a minimum-mode search that tested its curvature and order once but not its ends, and was mostly followed by relaxations across that mode and our own Newton steps along it. HSE06 and PBEsol each moved the atoms again, without strain. Each method has its own lattice and elastic constants, and its cutoff's middle is 450 eV in r²SCAN, 390 eV in HSE06 and 390 eV in PBEsol. Each relaxed cell was searched for lower electronic states. A strained one starts from the unstrained structure and magnetic order, so another form may come lower under strain. Dipoles come from the stress less the perfect supercell's, averaged over the defect's own symmetry. Charged formation energies have Kumagai and Oba's correction, with r²SCAN's static permittivity and its slope in the strain. Their dipoles take the band edge's own slope, in place of the program's estimated offset. A barrier is a plain difference of energies.", "known_error": "This kind missed its check against measurements. The main methods missed five measured migration volumes, all small, by 93% of their mean size on average. Only one was in a host with a gap, germanium, where r²SCAN has the right sign but over twice the size. No saddle's anisotropy was checked. A migration volume can depend on the supercell's size, mostly in oxides and Ge. In r²SCAN a larger supercell changed 13 of 77 migration volumes by over 10% and 0.5 Å³, with a median of 19% among those. Ten of them were among the 32 in oxides, and two among the five in Ge.", "definitions": "Strain and stress are positive in tension. The conventional cell's a lies along x and its b in the plane of x and y, and tensors are listed as xx, yy, zz, yz, xz and xy. The elastic dipole is minus the formation energy's slope in the strain, with the atoms' chemical potentials fixed. The relaxation volume is that energy's slope in the pressure, where 1 Å³ is 6.24 meV/GPa. It's the crystal's change of volume at a fixed number of sites. An atom's listed neighbours are only its nearest, and may leave out bonds that are over about a tenth longer. This ordered cell's [1 0 0] is zinc blende's [1 1 0]. A charged defect's values depend on where its electrons go, and have the Fermi level tied to the valence band's top unless they name the conduction band. Where a strain splits either edge, dipoles and slopes take its mean. The barrier is the saddle's energy over the lowest form's, which needn't lie beside it, and leaves out the defect's formation. The migration dipole is the saddle's less the mean over the lowest form's orientations, and a positive migration volume means that pressure raises the barrier. Under biaxial strain the crystal is a film on the named plane with a free face, and under uniaxial stress a bar along the named direction with free sides, both by linear elasticity. Slopes are for the printed orientation under each equivalent plane or direction. The series takes at each sign the one that lowers the energy most, as if the defect could turn, and does so for the form and the saddle separately, so it gives the easiest copy of this hop, which needn't be enough for long-range travel. The barrier's slopes hold only while a strain splits the lowest form's orientations by less than kT.", "notes": ["Another path's top lay within 0.15 eV of this saddle, and could come lower under strain.", "This charge needn't be the stable one at a given Fermi level.", "Without strain, one such path runs only within one plane, or any equivalent one, and the search found none as low that spreads further.", "At a biaxial strain of +2% in r²SCAN, the saddle may have changed its form, as an atom moved 0.49 Å."], "host_crystal": {"space_group": "P-4m2", "a_b_c_Å": {"r²SCAN": [4.153, 4.153, 5.922], "HSE06": [4.16, 4.16, 5.926], "PBEsol": [4.144, 4.144, 5.903]}, "volume_per_atom_Å3": {"r²SCAN": 25.54, "HSE06": 25.64, "PBEsol": 25.35}, "bulk_modulus_GPa": {"r²SCAN": 64, "HSE06": 64, "PBEsol": 61}, "elastic_constants_in_r²SCAN_GPa": {"C11": 118, "C12": 25, "C13": 48, "C33": 99, "C44": 46, "C66": 24}, "band_gap_eV": {"r²SCAN": 0.3, "HSE06": 0.61}, "gap_under_pressure_meV_per_GPa": {"r²SCAN": 96.0, "HSE06": 103.9}}, "lowest_form": {"charge": 2, "net_spin_μB": 0, "structure_in_r²SCAN": {"point_group_within_0.04_Å": "-42m", "in_words": "One Be lies between the sites, with 4 As at 2.40 Å.", "nearest_atoms_Å": ["Be 0.00 0.00 0.00", "As 0.00 2.01 -1.31", "As 2.01 0.00 1.31", "As -2.01 0.00 1.31", "As 0.00 -2.02 -1.31"]}, "Bader_charges_and_volumes_in_r²SCAN": "Be +1.58 e and 3.0 Å³; the perfect host's As -0.80 e and 30.9 Å³; the perfect host's Ga +0.78 e and 17.3 Å³; the perfect host's In +0.83 e and 22.9 Å³", "elastic_dipole_eV": {"r²SCAN": [6.1, 6.1, 1.8, 0.0, 0.0, 0.0], "HSE06": [5.9, 5.9, 1.5, 0.0, 0.0, 0.0]}, "relaxation_volume_Å3": {"r²SCAN": 11.9, "HSE06": 11.2}, "relaxation_volume_with_the_Fermi_level_at_the_conduction_band_Å3": {"r²SCAN": 42.7, "HSE06": 44.5}}, "saddle": {"charge": 2, "net_spin_μB": 0, "structure_in_r²SCAN": {"point_group_within_0.04_Å": "1", "in_words": "One Be lies between the sites, with 2 As at 2.25 to 2.29 Å, 1 Ga at 2.26 Å and 1 As at 2.68 Å. The host's other largest moves are Ga by 0.53 Å and As by 0.39 Å.", "nearest_atoms_Å": ["Be 0.00 0.00 0.00", "As 0.27 0.53 2.17", "Ga 0.34 -1.95 1.10", "As -1.70 -1.47 -0.45", "As 2.22 -1.43 -0.47", "As 0.28 -3.88 2.43"]}, "Bader_charges_and_volumes_in_r²SCAN": "Be +1.52 e and 4.0 Å³", "elastic_dipole_eV": {"r²SCAN": [5.4, 8.3, 2.1, -1.6, -0.3, 0.3], "HSE06": [5.0, 7.9, 1.7, -1.7, -0.3, 0.3]}, "relaxation_volume_Å3": {"r²SCAN": 13.4, "HSE06": 12.4}, "relaxation_volume_with_the_Fermi_level_at_the_conduction_band_Å3": {"r²SCAN": 44.1, "HSE06": 45.7}}, "hop": {"largest_moves_between_its_ends": "Be by (4.2, 0.0, 0.0) Å", "barrier_eV": {"r²SCAN": 0.96, "HSE06": 0.97, "PBEsol": 0.85}, "migration_dipole_eV": {"r²SCAN": [-0.8, 2.1, 0.3, -1.6, -0.3, 0.3], "HSE06": [-0.9, 2.0, 0.2, -1.7, -0.3, 0.3], "PBEsol": [-1.0, 1.0, -0.1, -1.2, -0.3, 0.4]}, "migration_volume_Å3": {"r²SCAN": 1.4, "HSE06": 1.1, "PBEsol": -0.1}, "slopes_of_the_barrier": {"meV_per_%_of_biaxial_strain": {"(0 0 1)": {"r²SCAN": -11, "HSE06": -9, "PBEsol": -1}}, "meV_per_%_of_strain_under_uniaxial_stress": {"[1 0 0]": {"r²SCAN": 9, "HSE06": 10, "PBEsol": 11}, "[0 1 0]": {"r²SCAN": -20, "HSE06": -19, "PBEsol": -12}}}, "classical_rates_with_an_assumed_prefactor_of_1e13_per_s": {"at_400_°C": {"log10_of_hops_per_s": {"r²SCAN": 5.8, "HSE06": 5.8, "PBEsol": 6.7}, "factor_at_1_GPa_of_pressure": {"r²SCAN": 0.86, "HSE06": 0.89, "PBEsol": 1.0}, "range_of_the_methods_in_decades": 0.9}}}, "agreement_of_the_methods": "Each of the defect's volumes and slopes has 2 to 3 methods. Of the 8 that aren't close to zero, they differ on the sign of 1 (the migration volume), and their range is a median 10% of the largest size.", "series_in_r²SCAN": {"hydrostatic_pressure": {"volume_change_%": [-1.5, 0.0, 1.5], "pressure_GPa": [1.0, 0.0, -0.92], "lowest_form": {"mean_distance_from_Be_to_its_4_nearest_As_Å": [2.393, 2.402, 2.41]}, "saddle": {"mean_distance_from_Be_to_its_2_nearest_As_Å": [2.274, 2.27, 2.266]}, "barrier_eV": [0.969, 0.962, 0.952]}, "biaxial_strain_on_(0 0 1)": {"strain_%": [-2.0, -1.0, 0.0, 1.0, 2.0], "stress_GPa": [-2.09, -1.0, 0.0, 0.94, 1.8], "volume_change_per_unit_strain": 1.04, "lowest_form": {"mean_distance_from_Be_to_its_4_nearest_As_Å": [2.389, 2.396, 2.402, 2.408, 2.414]}, "saddle": {"mean_distance_from_Be_to_its_2_nearest_As_Å": [2.297, 2.283, 2.27, 2.257, 2.202]}, "barrier_eV": [0.964, 0.968, 0.962, 0.945, 0.91]}, "uniaxial_stress_along_[1 0 0]_unless_another_is_named": {"strain_%": [-1.0, 0.0, 1.0], "stress_GPa": [-0.98, 0.0, 0.93], "volume_change_per_unit_strain": 0.51, "lowest_form": {"mean_distance_from_Be_to_its_4_nearest_As_Å": [2.399, 2.402, 2.405]}, "saddle": {"direction": ["[1 0 0]", null, "[0 1 0]"], "mean_distance_from_Be_to_its_2_nearest_As_Å": [2.266, 2.27, 2.253]}, "barrier_eV": [0.953, 0.962, 0.939]}}, "run_times": ["r²SCAN relaxation and search for lower states of the perfect supercell, in the DFT code (256 atoms): 312 s on 32 vCPUs (AMD EPYC).", "r²SCAN relaxation and search for lower states, in the DFT code (257 atoms): 568 s on 32 vCPUs (AMD EPYC).", "r²SCAN relaxations and searches for lower states under strain of the perfect supercell, in the DFT code, 4 runs (256 atoms): 576 to 941 s each on 32 vCPUs (AMD EPYC).", "r²SCAN relaxations and searches for lower states under strain, in the DFT code (257 atoms): 3,009 s on 32 vCPUs (AMD EPYC).", "r²SCAN saddle search and search for lower states, in the DFT code (257 atoms): 1,424 s on 32 vCPUs (AMD EPYC).", "r²SCAN saddle searches and searches for lower states under strain, in the DFT code (257 atoms): 9,223 s on 32 vCPUs (Intel Xeon).", "HSE06 relaxation and search for lower states of the perfect supercell, in the DFT code (256 atoms): 104 s on one H200.", "HSE06 relaxation and search for lower states, in the DFT code (257 atoms): 112 s on one H100.", "HSE06 saddle search and search for lower states, in the DFT code (257 atoms): 141 s on one H100.", "PBEsol relaxation and search for lower states of the perfect supercell, in the DFT code (256 atoms): 207 s on 32 vCPUs (AMD EPYC).", "PBEsol relaxation and search for lower states, in the DFT code (257 atoms): 486 s on 32 vCPUs (AMD EPYC 9755).", "PBEsol saddle search and search for lower states, in the DFT code (257 atoms): 772 s on 32 vCPUs (AMD EPYC 9755)."]}